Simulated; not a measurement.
{"formula": "K3NaTc2O8", "space_group": "C2/m", "property": "electric field gradients and quadrupole couplings", "method": {"name": "r²SCAN", "program": "dft", "known_error": "In our tests on 74 crystals, none a known magnet or with a U, 83 quadrupole couplings lay typically 10% from the measured ones, but small ones can be far off, and in four salts with nearly degenerate d orbitals Fe's Mössbauer splittings were mostly 1.6 to 3 times too large."}, "notes": ["The gradients are for atoms at rest. Vzz is the tensor's principal value of largest size. A coupling is the size of eQVzz/h, for the isotope's tabulated quadrupole moment Q (Stone, IAEA, INDC(NDS)-0833, 2021). A site's number counts its element's sites in the structure's order.", "The gradients are those of the magnetic state, whose order, uneven filling of the orbitals or slight distortion can give a site a gradient or an asymmetry that the structure's symmetry forbids. Where it makes a site's atoms differ, the largest is given. An NQR line leaves out the hyperfine field of that order, which would split it.", "The remaining notes are on the crystal's structure and ground state.", "r²SCAN can choose the wrong magnetic order, or give one to a crystal that really has none."], "caution": "Some of these results are doubtful; see the notes after them.", "values": {"sites": {"K1": {"Vzz_1e21_V_per_m2": -2.71, "asymmetry": 0.1, "isotope": "39K", "quadrupole_coupling_size_MHz": 3.95, "highest_NQR_line_MHz": 1.98}, "K2": {"Vzz_1e21_V_per_m2": -0.97, "asymmetry": 0.69, "isotope": "39K", "quadrupole_coupling_size_MHz": 1.41, "highest_NQR_line_MHz": 0.761}, "Na": {"Vzz_1e21_V_per_m2": -0.67, "asymmetry": 0.1, "Vzz_axis": "at 45° to its shortest bond (to O)", "isotope": "23Na", "quadrupole_coupling_size_MHz": 1.69, "highest_NQR_line_MHz": 0.849}, "Tc": {"Vzz_1e21_V_per_m2": 13.4, "asymmetry": 0.24, "isotope": "99Tc", "quadrupole_coupling_size_MHz": 41.8, "highest_NQR_line_MHz": 6.93}, "O1": {"Vzz_1e21_V_per_m2": -5.94, "asymmetry": 0.87, "isotope": "17O", "quadrupole_coupling_size_MHz": 3.68, "highest_NQR_line_MHz": 0.993}, "O2": {"Vzz_1e21_V_per_m2": -4.95, "asymmetry": 0.54, "isotope": "17O", "quadrupole_coupling_size_MHz": 3.07, "highest_NQR_line_MHz": 0.875}, "O3": {"Vzz_1e21_V_per_m2": -5.18, "asymmetry": 0.78, "isotope": "17O", "quadrupole_coupling_size_MHz": 3.21, "highest_NQR_line_MHz": 0.88}}}, "structure": {"cell": {"a": 10.298, "b": 5.955, "c": 7.616, "beta": 90.1}, "sites": [["K", "2a", 0, 0, 0], ["K", "4i", 0.3331, 0, 0.3519], ["Na", "2c", 0, 0, 0.5], ["Tc", "4i", 0.3341, 0, 0.7902], ["O", "4i", 0.1753, 0, 0.698], ["O", "4i", 0.319, 0, 0.0184], ["O", "8j", 0.0838, 0.2656, 0.3001]], "relaxed_in": "r²SCAN", "starting_structure": "a calculated one from the Alexandria database"}, "ground_state": {"method": "r²SCAN", "program": "dft", "energy_above_hull_meV_per_atom": 12, "magnetic_order": "antiferromagnetic", "kind_of_order_is_decided_in_this_method": false}, "notes_on_the_results": {"notes": ["Where the asymmetry is near 1, Vzz's sign and axis say little.", "The remaining notes are on the crystal's structure and ground state.", "The crystal's relaxation began in space group P-3m1 with 14 atoms in the primitive cell, and didn't keep that symmetry.", "The magnetic order is undecided, since the lowest states are too close to rank with confidence.", "Without a U, the gap in r²SCAN of a compound with moments on an open d shell can be several times too narrow."]}, "run_times": {"this_property": ["r²SCAN single point with electric field gradients (28 atoms, 98 k-points, spin-polarised): 57 s on 16 vCPUs (Intel Xeon)."]}}